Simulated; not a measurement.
{"formula": "Cu2GaF6", "space_group": "Pnnm", "property": "relaxed structure and formation energy", "method": {"name": "r²SCAN+U (U = 3 eV on Cu)", "program": "dft", "known_error": "On oxides, oxysalts and halides of mono- and divalent Cu in our tests, each left out of the fit of its elements' energies, it missed measured formation enthalpies by 0.02 eV per atom on average. Its competing phases and elements may have used any of our builds. Put on one zero, their energies agreed within 0.13 meV per atom in nine of ten, but about one magnetic run in fifty ended in another state."}, "notes": ["DFT took every step of the relaxation. No distortion of lower symmetry was looked for, except any that an order of spins or orbitals brings, so the crystal may be unstable against one.", "The hull is built from a list of measured and predicted phases of these elements, in the same method. Most of those were relaxed by a learned potential and then loosely by DFT, which in a few left the potential's cell as it was.", "The energies of the metals with a U, and of O₂, F₂ and Cl₂, each have a shift that is fitted to measured formation enthalpies.", "A label such as F1 counts that element's sites, in the structure's order.", "The formation energy is relative to Cu's fitted energy, α-Ga and F₂'s fitted energy.", "Our list of phases has no other structure of this formula, so none was compared.", "In our tests on five chlorides and bromides, the gap in r²SCAN with a U was up to 1.5 eV too narrow. We have tested no fluoride, whose gap may be several eV too narrow.", "r²SCAN+U can choose the wrong magnetic order, or give one to a crystal that really has none."], "caution": "Some of these results are doubtful; see the notes after them.", "values": {"formation_energy_eV_per_atom": -2.159, "energy_above_hull_meV_per_atom": 77, "band_gap_eV": 0.07, "gap_is_direct": false, "least_direct_gap_eV": 0.09, "density_g_per_cm3": 4.57, "volume_Å3_per_atom": 12.56, "magnetic_order": "ferromagnetic", "kind_of_order_is_decided_in_this_method": false, "net_moment_μB_per_formula_unit": 1.0, "dimensions_of_bonding": 3, "is_polar": false, "nearest_neighbours_Å": {"Ga–F": 1.89, "Cu–F": 1.99}, "neighbours": {"Cu": "6 F (2 at 1.99, 2 at 2.10 and 2 at 2.31 Å) [CuF₆ octahedron, uneven bonds, angles 72 to 97°]", "Ga": "6 F (4 at 1.89 and 2 at 1.92 Å) [GaF₆ octahedron, angles 86 to 94°]", "F1": "1 Ga at 1.92 Å and 2 Cu at 2.10 Å", "F2": "1 Ga at 1.89 Å and 2 Cu at 1.99 and 2.31 Å"}, "shortest_distances_of_other_pairs_Å": {"Cu–Ga": 3.17, "Cu–Cu": 3.26}, "lowest_mixture_of_other_formulas": [{"formula": "CuF2", "space_group": "P2_1/c", "share_of_atoms": 0.5, "formation_energy_eV_per_atom": -1.878, "structure_is_from": "the Materials Project"}, {"formula": "GaF3", "space_group": "R-3c", "share_of_atoms": 0.444, "formation_energy_eV_per_atom": -2.918, "structure_is_from": "the Materials Project"}, {"formula": "Cu", "share_of_atoms": 0.056}], "energy_above_that_mixture_meV_per_atom": 77}, "structure": {"cell": {"a": 4.839, "b": 5.441, "c": 8.585}, "sites": [["Cu", "4e", 0, 0, 0.1897], ["Ga", "2c", 0, 0.5, 0], ["F", "4g", 0.1773, 0.1851, 0], ["F", "8h", 0.2318, 0.6322, 0.1561]], "relaxed_in": "r²SCAN+U (U = 3 eV on Cu)", "before_relaxation": {"source": "a calculated one from the Alexandria database", "space_group": "Pnnm", "cell": {"a": 4.941, "b": 5.603, "c": 8.63}, "sites": [["Cu", "4e", 0, 0, 0.1891], ["Ga", "2c", 0, 0.5, 0], ["F", "4g", 0.1734, 0.1863, 0], ["F", "8h", 0.2322, 0.6289, 0.1577]]}}, "notes_on_the_results": {"notes": ["Through its 6 F, Cu shares edges with 1 Cu and 2 Ga, and corners with 4 Cu (Cu–F–Cu 123°) and 2 Ga. Through its 6 F, Ga shares edges with 4 Cu, and corners with 4 Cu.", "The lowest calculated mixture of competing phases rests on the fitted energy of Cu, with which that metal's compounds are usually off by 0.1 eV for each of its atoms, and seldom by over 0.3. Alloys and other metal-rich compounds of Cu are left out in r²SCAN+U, and one of them might lower the mixture.", "The magnetic order is undecided, since the lowest states are too close to rank with confidence.", "Occupations of the d shells' natural orbitals, out of 1 for each spin, with U = 3 eV on Cu: Cu, majority 1.00 × 3, 0.99 × 2 and minority 1.00 × 3, 0.99, 0.57.", "The electrons with a U may settle in several states, and this is the lowest that a search found in this cell.", "The band gap is indirect, from the zone-boundary point k = (0, 0.5, 0.5) to the zone-boundary point k = (0.5, 0, 0.5). Both edges of the gap belong to the minority spin. The least direct gap within one spin lies at the zone-boundary point k = (0, 0.5, 0.5). Here k is in the reciprocal axes of the conventional cell."]}, "run_times": {"relaxation_and_ground_state": ["The learned potential PET-MAD, first guess at the structure, which DFT may not use (18 atoms): 14 s on 4 vCPUs (AMD EPYC).", "r²SCAN+U single point, 13 runs: from 10 s (18 atoms, 24 k-points, spin-polarised, light settings) to 33 s (36 atoms, 12 k-points, spin-polarised, light settings) on 4 vCPUs (AMD EPYC), summing to 3.6 min.", "r²SCAN+U single point, 66 runs (spin-polarised): from 8 s (18 atoms, 120 k-points, light settings) to 3.3 min (36 atoms, 224 k-points) on 16 vCPUs (AMD EPYC), summing to 30 min.", "r²SCAN+U search for the lowest filling of the orbitals, 5 runs (spin-polarised, light settings): from 17 s (18 atoms, 18 k-points) to 3.3 min (18 atoms, 12 k-points) on 4 vCPUs (AMD EPYC), summing to 8.3 min.", "r²SCAN+U relaxation, 6 runs (spin-polarised): from 15 s (18 atoms, 72 k-points, 6 steps) to 2.6 min (36 atoms, 90 k-points, 11 steps) on 16 vCPUs (AMD EPYC), summing to 6.4 min.", "r²SCAN+U single point with band energies, 2 runs (18 atoms, 480 k-points, spin-polarised): 26 s (bands at 26 k-points) and 44 s (bands at 198 k-points) on 16 vCPUs (AMD EPYC).", "Together these used 11 vCPU-hours."]}}